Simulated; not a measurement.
{"formula": "NaPu2F6", "space_group": "I4/mmm", "property": "magnetic ground state among collinear orders", "method": {"name": "r²SCAN+U (U = 1 eV on Pu)", "program": "dft", "known_error": "Our tests don't give its error for the magnetic order of a compound of Np or Pu, and it can choose the wrong order, or give one to a crystal that really has none."}, "notes": ["The moments are spins alone, and a site's is that within a sphere whose radius is about 0.4 of its atom's shortest bond.", "The values with spin–orbit coupling rest on a further run, with no atom moved and the spins started along c. All the others leave it out. A small change in an actinide's spin doesn't show that the coupling matters little.", "The moments on plutonium are the spins alone, without the orbital moment, which opposes the spin and is usually as large or larger. The real moments on plutonium, and their order, may be quite different, and in many such metals they vanish. With five 5f electrons plutonium's real moment is about 1 μB at most, and with six it is zero, so a larger spin here doesn't mean a larger real moment."], "caution": "Some of these results are doubtful; see the notes after them.", "structure": {"cell": {"a": 4.038, "c": 17.027}, "sites": [["Na", "2a", 0, 0, 0], ["Pu", "4e", 0, 0, 0.3422], ["F", "4d", 0, 0.5, 0.25], ["F", "8g", 0, 0.5, 0.0837]], "relaxed_in": "r²SCAN+U (U = 1 eV on Pu)", "starting_structure": "a calculated one from the Alexandria database"}, "values": {"magnetic_order": "antiferromagnetic", "kind_of_order_is_decided_in_this_method": false, "net_moment_μB_per_formula_unit": 0.0, "site_moments_μB": {"Pu": [4.81, -4.81]}, "with_spin_orbit": {"sizes_of_spin_moments_μB": {"Pu": 4.65}}, "without_it_on_the_same_k_points": {"sizes_of_spin_moments_μB": {"Pu": 4.81}}, "list_of_orders": [{"order": "the ground state's order (spins opposed in none of the Pu–Pu pairs at 4.01 Å, none at 4.07 Å, all at 4.25 Å and none at 5.37 Å)", "energy_meV_per_magnetic_atom": -1.0}, {"order": "spins opposed in none of the Pu–Pu pairs at 4.01 Å, none at 4.07 Å, all at 4.25 Å and all at 5.37 Å", "energy_meV_per_magnetic_atom": -0.5}, {"order": "parallel spins", "energy_meV_per_magnetic_atom": 0}, {"order": "spins opposed in none of the Pu–Pu pairs at 4.01 Å, none at 4.07 Å, none at 4.25 Å and all at 5.37 Å", "energy_meV_per_magnetic_atom": 0.1}, {"order": "spins opposed in all of the Pu–Pu pairs at 4.01 Å, none at 4.07 Å, half at 4.25 Å and none at 5.37 Å", "energy_meV_per_magnetic_atom": 13.9}]}, "ground_state": {"method": "r²SCAN+U", "program": "dft", "energy_above_hull_meV_per_atom": 37}, "notes_on_the_results": {"notes": ["By their coarse meshes of k-points, the list's energies can be several meV off.", "The lowest calculated mixture of competing phases rests on the fitted energy of Pu, with which that metal's compounds can be off by 1 eV for each of its atoms. Alloys and other metal-rich compounds of Pu are left out in r²SCAN+U, and one of them might lower the mixture.", "The magnetic order is undecided, since the lowest states are too close to rank with confidence. One of them has a net moment of 11.0 μB per formula unit, and the values are for another. Spins are parallel out to 4.04 Å, and opposed in all of the Pu–Pu pairs at 4.24 Å and in none at 5.37 Å. The spins form (001) layers 3.1 to 5.4 Å apart, two up and two down.", "This is the lowest state found from 11 collinear starts. The list's distances and energies, per Pu, are from rougher runs with fewer k-points, on the structure relaxed from parallel spins. With the two compared states relaxed and with the full k-points, this state lies 0.6 meV per Pu below parallel spins. The list leaves out further states, from +1.1 up.", "An order of the f orbitals strains the crystal by up to 0.7% and shifts atoms by up to 0.02 Å, which is averaged out in the structure that is given. Before that averaging, Pu has 8 F at 2.38 to 2.58 Å.", "The electrons with a U may settle in several states, and this is the lowest that a search found in this cell. The orbitals with a U have less symmetry than the starting structure, and the atoms were free to follow. A run that starts from free atoms' orbitals, with high parallel spins, ends instead in another metallic state. That lies 22 meV per atom above the lowest state that a search of the orbitals finds, with both on a starting guess that a learned potential had relaxed and DFT hadn't.", "The crystal comes out as a metal with its U, which suits insulators: a U favours moments, and an order of charges or orbitals that would open a gap can be missed.", "Spin–orbit coupling takes the ground state's density of states at the Fermi level from 0.63 to 0.77 per eV per atom."]}}